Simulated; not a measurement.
{"film": "amorphous In–Ga oxide (In:Ga = 1:5)", "defect": "an oxygen vacancy", "method": "Plane-wave PAW DFT in VASP 6.6.1, with the potentials In_d, Ga_d_GW, Zn, O and H, at 450 eV, in a periodic amorphous cell of about 72 metal atoms, made self-consistent at the one k-point (¼, ¼, ¼). Each run begins with a rough one in PBEsol, which in a charged cell gives a BRMIX warning, as it starts from neutral atoms. Every run is a single point at a structure that r²SCAN relaxed in our DFT code, in a cell that a learned potential had quenched. A defect's structure is a minimum from a search about one site. It needn't be the lowest there, nor its charge the stable one. The cell has one defect for about 100 O, and a uniform background cancels any charge. Its O are matched to the perfect film's by the least movement, which also names any vacant site, and a distance from the defect is from the nearest of that site and its H. r²SCAN and LAK are meta-GGAs, and HSE06 is a screened hybrid. A quadrupole coupling, as NMR sees it, is C_Q = eQV_zz/h, where V_zz is the largest principal value in size of the electric field gradient at the nucleus, with the atoms at rest and no spin. η is that tensor's asymmetry, from 0 to 1, and near 1 the sign of C_Q means little. Q is 2.85783 for ²H, −25.58 for ¹⁷O, 772 for ¹¹⁵In, 107 for ⁷¹Ga and 122 for ⁶⁷Zn, in mb (Pyykkö, Mol. Phys. 116, 1328, 2018), the last good to 8%. The cores are frozen, so their polarisation is left out. The atoms described are any H, any hydroxyl's O, the nearest metal to any H on metal and, where electrons are trapped, the nearby metal or pair of metals whose spheres gain most s electrons in r²SCAN. Beside an H, those must also match the metals that hold the electrons in our DFT code. If that leaves no O or no metal, the most changed one is added, which is that within 4 Å whose 1s level the defect moves most, up or down. In, Ga and Zn count as bonded to O within 2.65, 2.35 and 2.5 Å, and to H within 2.45, 2.2 and 2.25, and H to O within 1.3.", "film's_making": "The film is modelled by 8 cubic, periodic and stoichiometric cells of 180 atoms, with no surface and no hydrogen of their own. A learned potential cooled each from a melt, at 10 K/ps from 1,900 to 700 K, at no pressure. r²SCAN relaxed the cells to zero pressure, though a cube keeps a shear stress of about 1 GPa, and aged them: it put a vacancy (neutral, and +2) or a proton at each O, or a hydride beside each metal atom, relaxed, undid that and relaxed again, and kept any form that was over 0.04 eV lower with no O–O or metal–metal bond. A wider search can still find lower ones. A sputtered or ALD film isn't made so, and its structure may differ.", "known_errors": "Against PySCF's r²SCAN with all electrons in 11 small molecules, the gradients at In, Ga and Zn were on average 10 to 12% too small with the usual potentials, and 2 to 4% with semicore ones, which free the next s and p shells. With either they were about 4% too small at O, and 3% too large at H. In four cells of amorphous InGaZnO₄, semicore potentials raised In's by 10%, Ga's by 9% and Zn's by 4%. No value here is corrected for that. In five defects' cells with the usual potentials, a cutoff of 600 eV or four k-points moved an element's in r²SCAN by under 1% on average. No larger cell was tried, and no second code has repeated a film.", "lab_check": "Against seven measured couplings of Zn, Ga and O in crystalline oxides and hydroxides, r²SCAN's median miss was 20%, which misses our bar of 15%, LAK's 20% and HSE06's 18%. r²SCAN's were 20 to 26% too small at three Ga, 43% at the one Zn, and up to 17% too large at three O. With semicore potentials, which we tried afterwards, its median miss was 18%. We found none at In or H, or in a film.", "series": "Quadrupole couplings: oxygen vacancies in amorphous In–Ga oxide (In:Ga = 1:5)", "cell": {"name": "cell 6, site 110", "atoms_with_no_defect": "In12 Ga60 O108", "side_Å": 13.13, "film's_density_g/cm³": 5.5}, "charge": "0", "metals_about_the_vacant_site_in_the_perfect_film": "InGa2", "atoms_within_4_Å_of_the_defect_or_described_below,_by_their_numbers_in_this_cell,_xyz_in_Å": "the vacant site: 0.00 0.00 0.00; In 0: 0.95 -0.23 -0.94; Ga 43: -0.30 1.08 0.97; O 82: 0.59 -2.31 -0.17; O 95: -0.90 -0.26 2.21; Ga 18: 0.03 -1.92 1.65; O 98: -1.39 0.29 -2.44; O 141: -1.79 2.17 0.29; O 120: 1.53 -0.93 2.31; O 84: -2.08 -1.90 -0.88; O 76: 2.97 -0.54 -0.25; O 124: 0.81 2.28 1.91; O 150: 1.15 0.47 -2.90; In 5: -1.57 2.35 -1.92; Ga 39: -2.94 -0.64 -1.91; O 160: 0.62 3.45 -0.82; O 118: 0.02 -2.02 -3.03; Ga 27: -0.96 -3.05 -1.76; Ga 70: 3.10 -1.39 1.40; O 147: -1.51 -2.98 1.77; Ga 38: -3.48 1.26 0.78; O 168: -3.51 -0.52 1.34; Ga 23: -0.36 -0.22 -3.90; O 88: -3.68 0.85 -1.11; Ga 16: -2.61 -0.15 2.94", "nuclei": [{"nucleus": "¹⁷O of atom 95", "is": "the most changed O within 4 Å", "neighbours_(and_how_many_O_each_metal_has)": "Ga at 1.86 Å (4 O), Ga at 1.92 Å (3 O), Ga at 1.98 Å (5 O)", "from_the_defect_Å": 2.4, "in_the_perfect_film": "Ga at 1.85 Å (5 O), Ga at 1.88 Å (4 O), Ga at 2.10 Å (5 O)", "moved_from_there_Å": 0.43, "in_the_perfect_film_in_r²SCAN": {"C_Q_MHz": 4.29, "η": 0.85}, "C_Q_MHz": {"r²SCAN": 5.87, "LAK": 5.61, "HSE06": 6.01}, "η": {"r²SCAN": 0.42, "LAK": 0.42, "HSE06": 0.42}}, {"nucleus": "¹¹⁵In of atom 0", "is": "a metal with a share of the trapped electrons", "neighbours": "O at 2.10, 2.16 and 2.24 Å; nearest metal Ga at 2.64 Å", "from_the_defect_Å": 1.35, "in_the_perfect_film": "O at 2.05, 2.11, 2.14, 2.14, 2.25 and 2.48 Å; nearest metal Ga at 3.11 Å", "moved_from_there_Å": 0.86, "s_electrons_gained_in_r²SCAN": 0.15, "in_the_perfect_film_in_r²SCAN": {"C_Q_MHz": -235, "η": 0.56}, "C_Q_MHz": {"r²SCAN": 313, "LAK": 316, "HSE06": 329}, "η": {"r²SCAN": 0.79, "LAK": 0.85, "HSE06": 0.82}}, {"nucleus": "⁷¹Ga of atom 43", "is": "a metal with a share of the trapped electrons", "neighbours": "O at 1.88, 1.92 and 1.97 Å; nearest metal In at 2.64 Å", "from_the_defect_Å": 1.49, "in_the_perfect_film": "O at 1.82, 1.84, 1.88 and 1.89 Å; nearest metal Ga at 2.77 Å", "moved_from_there_Å": 0.37, "s_electrons_gained_in_r²SCAN": 0.08, "in_the_perfect_film_in_r²SCAN": {"C_Q_MHz": 11.5, "η": 0.86}, "C_Q_MHz": {"r²SCAN": -13.1, "LAK": -14.7, "HSE06": -13.3}, "η": {"r²SCAN": 0.43, "LAK": 0.38, "HSE06": 0.46}}], "other_atoms_within_4_Å": {"columns": "the atom (and its neighbours), its distance from the defect in Å, C_Q in MHz in the perfect film in r²SCAN, the same here in r²SCAN, LAK and HSE06, and η here in r²SCAN", "rows": ["O 82 (InGa3) 2.39 -2.35 3.85 3.73 3.96 0.71", "Ga 18 (5 O) 2.53 -20.3 -24.3 -24.4 -25.0 0.77", "O 98 (InGa2) 2.82 6.12 4.88 4.65 5.05 0.24", "O 141 (In2Ga2) 2.83 -2.07 2.42 2.27 2.48 0.78", "O 120 (Ga3) 2.92 6.17 5.38 5.14 5.48 0.54", "O 84 (InGa2) 2.95 5.92 5.38 5.06 5.57 0.50", "O 76 (InGa2) 3.03 5.70 5.96 5.49 6.19 0.48", "O 124 (Ga3) 3.08 5.96 6.08 5.65 6.33 0.25", "O 150 (InGa2) 3.16 5.23 6.00 5.67 6.18 0.15", "In 5 (5 O, was 6 O) 3.42 -179 182 183 191 0.72", "Ga 39 (4 O, was 5 O) 3.56 -10.1 11.8 12.0 12.1 0.97", "O 160 (Ga2) 3.60 -4.84 -4.57 -4.23 -4.78 0.98", "O 118 (Ga3, was InGa3) 3.64 3.37 5.54 5.25 5.72 0.24", "Ga 27 (5 O) 3.65 -20.2 -21.1 -21.3 -21.9 0.91", "Ga 70 (4 O) 3.67 -15.0 -17.3 -17.3 -18.3 0.44", "O 147 (InGa2) 3.77 5.49 4.44 4.10 4.70 0.05", "Ga 38 (5 O) 3.78 11.3 -5.8 -5.7 -5.9 0.90", "O 168 (InGa2) 3.79 5.10 4.95 4.58 5.17 0.55", "Ga 23 (5 O) 3.92 23.5 13.7 13.7 14.2 0.75", "O 88 (Ga3, was InGa3) 3.93 5.32 5.67 5.39 5.77 0.16", "Ga 16 (4 O, was 5 O) 3.94 -13.7 -12.7 -12.8 -13.3 0.55"]}, "run_times": ["r²SCAN ground state, with core levels and field gradients, in VASP, 2 runs (179 to 180 atoms): 700 to 748 s each on 16 vCPUs (AMD EPYC, Intel Xeon).", "LAK ground state, with core levels and field gradients, in VASP (179 atoms): 744 s on 16 vCPUs (Intel Xeon).", "HSE06 ground state, with core levels and field gradients, in VASP (179 atoms): 6,413 s on 16 vCPUs (AMD EPYC)."]}